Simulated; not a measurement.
{"formula": "Ca2Au7Ge2", "space_group": "C2/m", "property": "electric field gradients and quadrupole couplings", "method": {"name": "r²SCAN", "program": "dft", "known_error": "These runs use's own PAW data, which differ from the ground state's."}, "notes": ["The gradients are for atoms at rest. Vzz is the tensor's principal value of largest size. A coupling is the size of eQVzz/h, for the isotope's tabulated quadrupole moment Q (Stone, IAEA, INDC(NDS)-0833, 2021). A site's number counts its element's sites in the structure's order.", "Spin–orbit coupling is left out, which can move the gradients at and beside Au. In our tests it moved some heavy elements' by next to nothing, and Bi's in Bi₂Se₃ by over half."], "caution": "Some of these results are doubtful; see the notes after them.", "values": {"sites": {"Ca": {"Vzz_1e21_V_per_m2": 2.42, "asymmetry": 0.48, "isotope": "43Ca", "quadrupole_coupling_size_MHz": 2.39, "highest_NQR_line_MHz": 0.5}, "Au1": {"Vzz_1e21_V_per_m2": 21.2, "asymmetry": 0.21, "Vzz_axis": "at 87° to its shortest bond (to Ge)", "isotope": "197Au", "quadrupole_coupling_size_MHz": 280, "highest_NQR_line_MHz": 141}, "Au2": {"Vzz_1e21_V_per_m2": 18.3, "asymmetry": 0.13, "Vzz_axis": "at 90° to its shortest bond (to Ge)", "isotope": "197Au", "quadrupole_coupling_size_MHz": 242, "highest_NQR_line_MHz": 121}, "Au3": {"Vzz_1e21_V_per_m2": -17.6, "asymmetry": 0.6, "Vzz_axis": "towards a neighbouring Au", "isotope": "197Au", "quadrupole_coupling_size_MHz": 232, "highest_NQR_line_MHz": 123}, "Ge": {"Vzz_1e21_V_per_m2": 2.24, "asymmetry": 0.38, "isotope": "73Ge", "quadrupole_coupling_size_MHz": 10.6, "highest_NQR_line_MHz": 1.75}}}, "structure": {"cell": {"a": 10.455, "b": 9.16, "c": 5.38, "beta": 117.83}, "sites": [["Ca", "4g", 0, 0.237, 0], ["Au", "2c", 0, 0, 0.5], ["Au", "4i", 0.2992, 0, -0.0101], ["Au", "8j", 0.1581, 0.2659, 0.6453], ["Ge", "4i", 0.2481, 0, 0.4746]], "relaxed_in": "r²SCAN", "starting_structure": "a calculated one from the Alexandria database"}, "ground_state": {"method": "r²SCAN", "program": "dft", "energy_above_hull_meV_per_atom": 93, "magnetic_order": "none"}, "notes_on_the_results": {"notes": ["By Löwdin's projections in the DFT code, Au1's d orbitals hold 9.67 electrons, and dxy + dx²−y² − (dxz + dyz)/2 − dz² is −0.09, with z along the axis of Vzz; Au2's d orbitals hold 9.70 electrons, and dxy + dx²−y² − (dxz + dyz)/2 − dz² is −0.07, with z along the axis of Vzz; Au3's d orbitals hold 9.69 electrons, and dxy + dx²−y² − (dxz + dyz)/2 − dz² is +0.05, with z along the axis of Vzz. These counts move charge from anions to cations, so they compare only between sites with like neighbours, and to about 0.03 electron. A positive imbalance makes Vzz more positive, but uneven p orbitals, which aren't counted, often outweigh it.", "The gradient at Au1, Au2 and Au3 is less sure than the known error says. Those of linear gold(I) were 11 to 38% too small, and those of square-planar gold(III) up to 1.9 mm/s off, most of all where the measured one is near zero.", "At Ca and Ge, a coarser mesh of k-points may change the gradient by up to a quarter, or by 0.04 × 10²¹ V/m² where it is small."]}, "run_times": {"this_property": ["r²SCAN single point with electric field gradients (11 atoms, 864 k-points): 76 s on 16 vCPUs (Intel Xeon).", "r²SCAN single point with electric field gradients on a coarser k-mesh as a check (11 atoms, 441 k-points): 85 s on 4 vCPUs (Intel Xeon).", "r²SCAN single point (11 atoms, 441 k-points): 34 s on 16 vCPUs (Intel Xeon).", "Together these used 35 vCPU-minutes."]}}